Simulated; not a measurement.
{"formula": "SrCu2Sn", "space_group": "R-3m", "property": "plasma frequency and Fermi velocity", "method": {"name": "r²SCAN", "program": "The DFT code and BoltzTraP2 26.3.1", "known_error": "In our tests on 28 metals, its plasma frequencies missed the measured ones by 13% in the median and were mostly too high, most of all in the magnets Fe and FeSn, at 1.7 and 2.6 times the measured."}, "notes": ["BoltzTraP2 interpolated the bands from 638 irreducible k-points. The sums over the Fermi surface are at 300 K, without spin–orbit coupling. The plasma frequency is Drude's, unscreened. All electrons are taken to have one mean free path λ, which isn't calculated. Correlations that make electrons heavier are left out."], "structure": {"cell": {"a": 4.465, "c": 15.865}, "sites": [["Sr", "3a", 0, 0, 0], ["Cu", "6c", 0, 0, 0.1916], ["Sn", "3b", 0, 0, 0.5]], "relaxed_in": "r²SCAN", "starting_structure": "a calculated one from the Alexandria database"}, "values": {"plasma_frequency_eV": 4.54, "rms_fermi_velocity_1e5_m_per_s": 8.18, "resistivity_times_mean_free_path_1e-16_ohm_m2": 20.4, "lowest_plasma_frequency_eV": 2.92, "highest_plasma_frequency_eV": 5.16, "resistivity_times_mean_free_path_along_best_axis_1e-16_ohm_m2": 16.5, "resistivity_times_mean_free_path_along_worst_axis_1e-16_ohm_m2": 38.7}, "ground_state": {"method": "r²SCAN", "program": "dft", "energy_above_hull_meV_per_atom": 118, "magnetic_order": "none"}, "notes_on_the_results": {"notes": ["The plasma frequency is 5.16 eV in the ab plane and 2.92 along c, with a root mean square of 4.54. On their own k-mesh, these sums have 0.27 states per eV and atom at the Fermi level.", "The resistivity times λ is 16.5 × 10⁻¹⁶ Ω m² in the ab plane and 38.7 along c, with a harmonic mean of 20.4."]}, "run_times": {"this_property": ["r²SCAN single point with band energies, 4 runs (4 atoms, 675 k-points): from 12 s (bands at 101 k-points) to 18 s (bands at 320 k-points) on 4 vCPUs (AMD EPYC), summing to 65 s.", "r²SCAN single point with band energies (4 atoms, 675 k-points, bands at 638 k-points): 8 s on 16 vCPUs (AMD EPYC).", "BoltzTraP2, band interpolation and Boltzmann transport, 3 runs (4 atoms, 3 bands): from 7 s (101 irreducible k-points) to 8 s (638 irreducible k-points) on 4 vCPUs (AMD EPYC), summing to 23 s.", "Together these used 8.0 vCPU-minutes."]}}